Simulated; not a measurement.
{"formula": "TlBaUS4", "space_group": "I4mm", "property": "effective masses", "method": {"name": "r²SCAN+rVV10 without spin–orbit coupling or phonons, as the bare bands' conductivity masses, averaged over each edge's carriers at 300 K", "program": "The DFT code and BoltzTraP2 26.3.1"}, "notes": ["A carrier's mass is the harmonic mean over directions.", "The distance to the next band is the least at one k-point, among the states within 0.1 eV of the edge.", "The masses are averaged over magnetic domains.", "The moments are held in their order, which a real crystal may have lost at 300 K. Another order, even of nearly the same energy, can halve or double a heavy mass.", "Values are capped at 50 mₑ. A heavier mass is only rough, and the interpolation's noise can make it far too light.", "In reality an actinide's 5f bands are much changed by spin–orbit coupling and by correlation, which are left out, so the figures for any edge that is made of them are only a rough guide.", "The remaining notes are on the crystal's structure and ground state.", "A partly filled 5f shell has several states in r²SCAN, and a calculation can end in one that is up to 0.1 eV per atom above the lowest, with another gap and another ranking of the magnetic orders.", "The ground state's moments on uranium are the spins alone, without the orbital moments that spin–orbit coupling brings. The real moments on uranium, and their order, may be quite different, or they may vanish.", "r²SCAN puts the filled 5f levels of uranium too high and the empty ones too low, so the real gap may be much wider than r²SCAN's.", "The ground state's two gaps alone don't show whether spin–orbit coupling has inverted the bands.", "With spin–orbit coupling a gap in r²SCAN+rVV10 is usually too narrow, unless the bands are inverted, so it needn't be nearer the real one than the gap without.", "r²SCAN+rVV10 can choose the wrong magnetic order, or give one to a crystal that really has none."], "caution": "Some of these results are doubtful; see the notes after them.", "structure": {"cell": {"a": 5.168, "c": 15.681}, "sites": [["Tl", "2a", 0, 0, 0], ["Ba", "2a", 0, 0, 0.2876], ["U", "2a", 0, 0, 0.6439], ["S", "2a", 0, 0, 0.4834], ["S", "2a", 0, 0, 0.8086], ["S", "4b", 0, 0.5, 0.1533]], "relaxed_in": "r²SCAN+rVV10", "starting_structure": "a calculated one from the Alexandria database"}, "values": {"electron_mass_mₑ": 5.1, "electron_masses_by_direction_mₑ": {"in the ab plane": 3.5, "along c": "over 50"}, "electron_density_of_states_mass_mₑ": 13, "effective_density_of_conduction_states_at_300_K_per_cm3": 1.2e+21, "distance_to_the_next_conduction_band_of_its_spin_eV": 0.0, "hole_mass_mₑ": "over 50", "hole_masses_by_direction_mₑ": {"in the ab plane": "over 50", "along c": "over 50"}, "hole_density_of_states_mass_mₑ": 29, "effective_density_of_valence_states_at_300_K_per_cm3": 4e+21, "distance_to_the_next_valence_band_of_its_spin_eV": 0.24}, "ground_state": {"method": "r²SCAN+rVV10", "program": "dft", "energy_above_hull_meV_per_atom": 59, "magnetic_order": "antiferromagnetic"}, "notes_on_the_results": {"notes": ["Electrons: 3.47 mₑ in the ab plane and 130 along c, with a harmonic mean of 5.14. Their density-of-states mass, with all bands and valleys, is 13.2 mₑ. At the edge's own wavevector, the next band of its spin lies 0.03 eV higher. Among the states within 0.1 eV of the edge, that vertical distance falls to zero.", "Holes: 230 mₑ in the ab plane and 51000 along c, with a harmonic mean of 340. Their density-of-states mass, with all bands and valleys, is 29.2 mₑ. At the edge's own wavevector, the next band of its spin lies 0.38 eV lower. Among the states within 0.1 eV of the edge, that vertical distance falls to about 0.24 eV.", "HSE06 puts a band edge in another valley, so the masses may differ from these.", "The gap of these bands, 1.14 eV, is well under HSE06's, 2.13, so their edges may be other states than the real ones, or have other shapes.", "The magnetic cell is twice as large as the crystal's primitive cell. That folds the bands, so the next band can be the same one, brought from another wavevector."], "on_the_method": {"known_error": "We have no test on magnets or on bands as narrow as its electrons' and holes', whose masses depend strongly on the functional, and whose real carriers often hop as small polarons."}}, "run_times": {"this_property": ["r²SCAN+rVV10 single point with band energies, 7 runs (14 atoms, 128 k-points, spin-polarised): from 66 s (bands at 36 k-points) to 5.0 min (bands at 320 k-points) on 16 vCPUs (Intel Xeon), summing to 16 min.", "BoltzTraP2, band interpolation and Boltzmann transport (14 atoms, 14 bands, 476 irreducible k-points): 13 s on 4 vCPUs (AMD EPYC).", "Together these used 4.3 vCPU-hours."]}}